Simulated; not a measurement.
{"material": "amorphous SiO₂/largely crystalline HfO₂ with an oxide layer of 75% Mg and 25% Ta", "family": "dipole layers between amorphous silica and largely crystalline hafnia", "design": {"dopant": "Mg", "codopant": "Ta", "share": 25}, "added_cations_1e14_per_cm2": {"Mg": 5.44, "Ta": 1.81}, "method": "Learned potentials made this structure. NEP89 quenched the two films, and PET-MAD relaxed them, and then, with every mass set to 25 u, melted the middle of the stack at 5000 K, held it at 3200 K for 4.5 ps, cooled it to 1400 K in 9 ps and then to 100 K, and relaxed it. r²SCAN at 500 eV (PAW, Γ point, dipole correction) then relaxed it for up to 12 steps, towards 0.12 eV/Å. Atoms tagged 0 stayed where the potentials put them, and those tagged 2 moved as one body. The undoped stacks' and crystalline oxides' values were calculated beforehand in the DFT code, with the same PAW files. A threshold shift is the vacuum step of a blank, which is the same stack with a layer of HfO₂, less this stack's.", "check_against_measurements": "This method missed its check: for six elements, differences between mean shifts were 0.32 V off, where 0.25 was allowed and predicting no change gives 0.44. That supports a large change's direction, and not its size. The other quantities are unchecked.", "limits": "There is no silicon channel, gate metal or fixed charge, and the layer was put at the interface by hand. The potentials have no explicit long-range electrostatics. PET-MAD's energies favour large dipoles more than r²SCAN's do, so it probably exaggerates differences between layers. The slab's free faces can set its gap. The melt's height is fixed by an assumed volume for each oxide, which the added thickness mostly repeats.", "note": "This is one small glass. Its step scatters from glass to glass by 0.6 to 1.2 V, depending on the layer, so only the mean of many is a prediction. A state's shares are as the DFT code divides it among the atoms, and another division would give other shares.", "zero_of_the_shifts": "The blank only adds HfO₂ to HfO₂, which should shift nothing, yet its vacuum step lies 0.26 ± 0.05 V from that of the stack with no layer, for an unknown cause. So the zero of these shifts is unsure by about that much, and those from the blank were mostly more negative than the measured ones.", "threshold_shift_of_all_cells_V": {"mean": -0.267, "standard_error": 0.081, "cells": 128, "mean_from_the_stack_with_no_layer": -0.003}, "r2SCAN": {"vacuum_step_hafnia_less_silica_eV": -0.521, "slab_gap_eV": 3.771, "highest_filled_state_shares": {"Si": 0.0, "O": 0.96, "Hf": 0.04, "Mg": 0.0, "Ta": 0.0}, "lowest_empty_state_shares": {"Si": 0.01, "O": 0.34, "Hf": 0.06, "Mg": 0.01, "Ta": 0.58}, "threshold_shift_V": -1.08, "largest_force_left_eV_per_angstrom": 0.115, "dopants": {"Mg": {"effective_coordination_number": 4.05, "oxygen_bond_angstrom": 2.035, "share_of_its_oxygens_on_Si": 0.42, "share_of_its_oxygens_on_Hf": 0.68}, "Ta": {"effective_coordination_number": 5.04, "oxygen_bond_angstrom": 1.946, "share_of_its_oxygens_on_Si": 0.11, "share_of_its_oxygens_on_Hf": 0.78}}, "Si_O_Si_bridges": 42, "oxygens_on_one_Si": 12, "O_O_bonds": 0}, "structure_from_the_learned_potentials": {"cell_angstrom": [10.5, 10.5, 28.0], "elements": "Si Si Si Si O Si O O O O O O O O Si O Si O O O O Si Si O Si O Si Si O Si O Si O O Si O O Si Si O Si O O O Si O Si O O O O O O O O Si O O O Si O O O O O O Si O O O Si O O O O Hf Hf Hf O O Hf O Hf O Hf O O Hf O O Hf Hf O O Hf Hf O O Hf Hf O O O O Hf O O Hf O Hf O O Hf O O O O O O O Hf O O O O Hf Hf O O O O O Hf Hf O O O O O O O O Hf Hf Mg O O Ta O Mg O Mg Mg O O O O Ta Mg O Mg O O", "tags": "1011010101001010100110011001000000101001000111001101111100101101010111101222222221111221111221211111112211122121212122121112112122111222121222221111111111111111111", "positions_angstrom": [[5.329, 9.312, 11.632], [0.029, 0.477, 6.079], [3.586, 1.007, 12.349], [2.235, 2.021, 9.867], [0.359, 4.674, 5.44], [6.202, 2.581, 11.677], [9.82, 3.483, 7.462], [7.395, 1.532, 11.444], [0.684, 6.24, 7.65], [6.949, 9.562, 11.769], [0.181, 1.954, 5.428], [3.672, 9.9, 7.731], [0.165, 7.29, 9.95], [10.15, 7.222, 5.451], [4.651, 3.824, 9.386], [7.643, 7.976, 5.529], [10.377, 6.004, 9.034], [6.54, 6.491, 7.327], [8.519, 3.264, 5.159], [4.796, 9.999, 10.219], [9.375, 0.092, 12.334], [5.299, 6.483, 8.339], [2.772, 0.63, 7.13], [1.965, 4.172, 14.501], [8.129, 0.079, 11.291], [7.267, 3.893, 7.381], [9.726, 9.904, 8.6], [0.954, 7.948, 13.398], [4.418, 3.445, 7.83], [9.18, 8.419, 5.955], [9.658, 9.838, 5.28], [4.358, 3.107, 6.26], [4.987, 6.878, 5.248], [2.139, 1.494, 8.358], [10.16, 3.423, 10.578], [1.559, 10.446, 6.288], [4.927, 2.17, 14.564], [0.732, 6.16, 6.02], [6.57, 6.749, 5.738], [5.194, 7.992, 8.847], [3.713, 6.039, 5.911], [9.44, 8.628, 7.574], [3.912, 6.239, 7.515], [5.904, 3.185, 10.194], [4.04, 9.082, 9.109], [2.362, 7.298, 13.85], [8.556, 4.02, 8.336], [9.779, 0.637, 7.524], [2.64, 0.923, 11.007], [10.414, 6.649, 13.338], [2.232, 6.563, 5.518], [10.116, 3.251, 12.189], [5.155, 5.382, 9.512], [7.096, 2.843, 15.717], [8.734, 3.277, 9.781], [10.379, 1.644, 16.181], [7.074, 5.351, 5.088], [8.817, 5.601, 8.659], [1.16, 8.65, 11.91], [9.993, 3.36, 5.851], [0.367, 4.784, 10.025], [0.674, 2.212, 10.235], [3.708, 4.437, 5.563], [0.592, 9.749, 9.449], [3.584, 1.677, 6.171], [4.714, 2.108, 12.064], [7.146, 3.866, 5.757], [3.212, 3.328, 10.02], [2.71, 8.362, 9.73], [8.586, 10.23, 9.744], [1.199, 8.496, 10.298], [5.812, 2.971, 5.526], [3.715, 2.453, 18.756], [0.711, 6.605, 22.859], [7.715, 6.604, 22.852], [4.214, 10.486, 21.381], [5.964, 2.65, 22.482], [7.714, 10.488, 21.383], [5.964, 4.121, 21.089], [9.466, 6.649, 20.896], [9.463, 2.65, 22.488], [4.102, 5.92, 19.264], [6.514, 7.8, 15.773], [2.464, 1.46, 13.476], [7.806, 3.941, 17.489], [5.965, 6.648, 20.896], [9.464, 4.121, 21.098], [2.947, 2.433, 15.278], [10.129, 1.664, 14.583], [5.821, 3.891, 18.124], [0.236, 8.665, 16.676], [7.714, 5.236, 21.379], [7.71, 3.798, 22.909], [0.73, 5.68, 19.176], [0.714, 5.238, 21.384], [3.056, 5.872, 14.991], [1.436, 1.912, 16.573], [5.656, 9.512, 15.403], [9.16, 6.32, 15.018], [2.743, 0.861, 18.348], [2.892, 5.925, 17.064], [4.711, 6.854, 15.651], [2.46, 1.401, 20.899], [2.463, 9.374, 21.098], [9.227, 1.028, 18.77], [6.302, 0.873, 17.397], [3.713, 0.935, 16.468], [0.712, 10.488, 21.385], [5.966, 1.398, 20.899], [4.97, 5.682, 17.491], [2.46, 6.652, 20.901], [6.583, 5.208, 16.112], [4.214, 5.236, 21.38], [9.585, 8.256, 18.227], [4.216, 6.603, 22.854], [8.558, 8.357, 15.634], [9.463, 9.372, 21.093], [4.215, 3.796, 22.907], [4.398, 10.439, 19.2], [5.965, 9.37, 21.092], [5.682, 2.03, 18.928], [7.743, 10.305, 19.295], [7.778, 2.49, 18.977], [0.713, 1.355, 22.86], [4.2, 4.066, 15.945], [9.406, 6.413, 18.752], [2.464, 2.65, 22.485], [7.859, 5.248, 19.228], [7.712, 9.046, 22.909], [0.711, 9.048, 22.91], [0.729, 0.546, 19.141], [8.977, 5.543, 16.983], [2.324, 6.815, 18.75], [2.462, 7.9, 22.486], [4.214, 9.045, 22.908], [0.714, 3.798, 22.912], [4.668, 5.157, 13.66], [7.714, 1.355, 22.858], [7.237, 6.744, 14.129], [4.213, 1.354, 22.854], [2.464, 4.122, 21.096], [9.463, 1.401, 20.902], [5.964, 7.898, 22.482], [9.463, 7.899, 22.482], [0.33, 4.593, 13.45], [0.434, 6.859, 15.979], [9.907, 0.173, 16.748], [5.978, 0.839, 15.563], [1.908, 8.578, 17.866], [6.078, 9.171, 18.941], [5.06, 7.779, 11.789], [0.429, 1.329, 12.719], [5.816, 6.503, 12.851], [6.119, 7.52, 17.763], [9.189, 4.442, 14.482], [4.401, 10.166, 12.72], [0.415, 9.119, 14.424], [5.774, 4.021, 14.773], [8.414, 2.66, 14.053], [9.486, 2.566, 17.189], [9.06, 9.98, 14.322], [7.512, 0.695, 14.505], [6.724, 3.492, 12.974]]}, "structure_after_r2SCAN": {"cell_angstrom": [10.5, 10.5, 28.0], "elements": "Si Si Si Si O Si O O O O O O O O Si O Si O O O O Si Si O Si O Si Si O Si O Si O O Si O O Si Si O Si O O O Si O Si O O O O O O O O Si O O O Si O O O O O O Si O O O Si O O O O Hf Hf Hf O O Hf O Hf O Hf O O Hf O O Hf Hf O O Hf Hf O O Hf Hf O O O O Hf O O Hf O Hf O O Hf O O O O O O O Hf O O O O Hf Hf O O O O O Hf Hf O O O O O O O O Hf Hf Mg O O Ta O Mg O Mg Mg O O O O Ta Mg O Mg O O", "tags": "1011010101001010100110011001000000101001000111001101111100101101010111101222222221111221111221211111112211122121212122121112112122111222121222221111111111111111111", "positions_angstrom": [[5.304, 9.301, 11.591], [0.029, 0.477, 6.079], [3.573, 0.986, 12.276], [2.227, 2.034, 9.852], [0.359, 4.674, 5.44], [6.194, 2.547, 11.561], [9.82, 3.483, 7.462], [7.371, 1.489, 11.331], [0.684, 6.24, 7.65], [6.924, 9.523, 11.75], [0.181, 1.954, 5.428], [3.672, 9.9, 7.731], [0.169, 7.308, 9.926], [10.15, 7.222, 5.451], [4.628, 3.837, 9.373], [7.643, 7.976, 5.529], [10.374, 6.01, 9.034], [6.54, 6.491, 7.327], [8.519, 3.264, 5.159], [4.811, 10.018, 10.178], [9.349, 0.078, 12.267], [5.299, 6.483, 8.339], [2.772, 0.63, 7.13], [1.914, 4.195, 14.326], [8.097, 0.035, 11.251], [7.267, 3.893, 7.381], [9.726, 9.904, 8.6], [0.904, 8.005, 13.294], [4.418, 3.445, 7.83], [9.18, 8.419, 5.955], [9.658, 9.838, 5.28], [4.358, 3.107, 6.26], [4.987, 6.878, 5.248], [2.139, 1.494, 8.358], [10.139, 3.41, 10.547], [1.559, 10.446, 6.288], [4.886, 2.24, 14.384], [0.732, 6.16, 6.02], [6.57, 6.749, 5.738], [5.207, 8.002, 8.81], [3.713, 6.039, 5.911], [9.44, 8.628, 7.574], [3.912, 6.239, 7.515], [5.905, 3.157, 10.085], [4.048, 9.081, 9.096], [2.321, 7.359, 13.694], [8.556, 4.02, 8.336], [9.779, 0.637, 7.524], [2.628, 0.896, 10.938], [10.358, 6.72, 13.189], [2.232, 6.563, 5.518], [10.057, 3.216, 12.14], [5.144, 5.392, 9.522], [7.054, 2.898, 15.522], [8.715, 3.261, 9.761], [10.337, 1.676, 16.026], [7.074, 5.351, 5.088], [8.817, 5.601, 8.659], [1.132, 8.75, 11.836], [9.993, 3.36, 5.851], [0.343, 4.789, 10.033], [0.666, 2.22, 10.203], [3.708, 4.437, 5.563], [0.615, 9.767, 9.394], [3.584, 1.677, 6.171], [4.713, 2.053, 11.928], [7.146, 3.866, 5.757], [3.187, 3.355, 10.009], [2.718, 8.35, 9.696], [8.563, 10.167, 9.713], [1.208, 8.518, 10.246], [5.812, 2.971, 5.526], [3.629, 2.556, 18.598], [0.594, 6.615, 22.618], [7.598, 6.614, 22.611], [4.097, 10.496, 21.14], [5.846, 2.66, 22.241], [7.597, 10.498, 21.142], [5.847, 4.131, 20.848], [9.349, 6.659, 20.655], [9.346, 2.66, 22.248], [3.995, 5.89, 19.038], [6.412, 7.84, 15.531], [2.449, 1.454, 13.383], [7.751, 3.974, 17.284], [5.848, 6.658, 20.655], [9.348, 4.131, 20.857], [2.922, 2.488, 15.142], [10.108, 1.723, 14.436], [5.748, 3.913, 17.873], [0.209, 8.71, 16.527], [7.597, 5.245, 21.138], [7.593, 3.808, 22.668], [0.614, 5.678, 18.94], [0.597, 5.247, 21.144], [3.012, 5.894, 14.774], [1.398, 1.909, 16.427], [5.566, 9.559, 15.178], [9.074, 6.363, 14.842], [2.63, 0.976, 18.211], [2.83, 5.948, 16.828], [4.655, 6.858, 15.398], [2.344, 1.411, 20.658], [2.346, 9.384, 20.857], [9.105, 1.043, 18.55], [6.268, 0.894, 17.198], [3.718, 1.047, 16.328], [0.595, 10.498, 21.144], [5.849, 1.408, 20.658], [4.903, 5.713, 17.285], [2.343, 6.662, 20.66], [6.549, 5.282, 15.94], [4.097, 5.246, 21.139], [9.495, 8.3, 18.02], [4.098, 6.612, 22.614], [8.443, 8.372, 15.425], [9.346, 9.382, 20.852], [4.098, 3.805, 22.666], [4.287, 10.501, 18.968], [5.848, 9.38, 20.851], [5.596, 2.086, 18.712], [7.635, 10.315, 19.065], [7.68, 2.521, 18.773], [0.596, 1.365, 22.619], [4.176, 4.129, 15.746], [9.307, 6.457, 18.536], [2.347, 2.66, 22.244], [7.749, 5.292, 18.988], [7.595, 9.056, 22.668], [0.594, 9.058, 22.669], [0.614, 0.554, 18.919], [8.944, 5.553, 16.78], [2.222, 6.78, 18.521], [2.346, 7.91, 22.245], [4.097, 9.055, 22.668], [0.597, 3.808, 22.671], [4.613, 5.13, 13.412], [7.597, 1.365, 22.617], [7.158, 6.716, 13.908], [4.096, 1.363, 22.613], [2.347, 4.132, 20.855], [9.346, 1.411, 20.661], [5.847, 7.908, 22.241], [9.346, 7.909, 22.241], [0.277, 4.624, 13.32], [0.364, 6.916, 15.81], [9.808, 0.201, 16.53], [5.908, 0.88, 15.382], [1.856, 8.569, 17.685], [5.952, 9.248, 18.673], [4.981, 7.773, 11.654], [0.416, 1.286, 12.648], [5.8, 6.425, 12.58], [6.008, 7.582, 17.522], [9.111, 4.494, 14.294], [4.364, 10.141, 12.67], [0.373, 9.182, 14.315], [5.753, 4.09, 14.591], [8.39, 2.693, 13.878], [9.441, 2.608, 17.013], [8.993, 10.014, 14.249], [7.46, 0.745, 14.342], [6.713, 3.506, 12.803]]}, "run_times": ["melt and quench of 2 cells with the learned potential PET-MAD, 64 runs (163 atoms): 2,509 to 5,820 s each on 4 vCPUs (AMD EPYC, Intel Xeon).", "r²SCAN relaxation, 128 runs (163 atoms): 96 to 949 s each on 16 vCPUs (AMD EPYC, Intel Xeon).", "HSE06 single point, 4 runs (163 atoms): 372 to 1,101 s each on 16 vCPUs (AMD EPYC, Intel Xeon)."]}